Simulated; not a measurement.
{"material": "amorphous SiO₂/largely crystalline HfO₂ with an oxide layer of In", "family": "dipole layers between amorphous silica and largely crystalline hafnia", "design": {"dopant": "In", "codopant": null, "share": 50}, "added_cations_1e14_per_cm2": {"In": 7.26}, "method": "Learned potentials made this structure. NEP89 quenched the two films, and PET-MAD relaxed them, and then, with every mass set to 25 u, melted the middle of the stack at 5000 K, held it at 3200 K for 4.5 ps, cooled it to 1400 K in 9 ps and then to 100 K, and relaxed it. r²SCAN at 500 eV (PAW, Γ point, dipole correction) then relaxed it for up to 12 steps, towards 0.12 eV/Å. Atoms tagged 0 stayed where the potentials put them, and those tagged 2 moved as one body. The undoped stacks' and crystalline oxides' values were calculated beforehand in the DFT code, with the same PAW files. A threshold shift is the vacuum step of a blank, which is the same stack with a layer of HfO₂, less this stack's.", "check_against_measurements": "This method missed its check: for six elements, differences between mean shifts were 0.32 V off, where 0.25 was allowed and predicting no change gives 0.44. That supports a large change's direction, and not its size. The other quantities are unchecked. No measured shift was compared for In.", "limits": "There is no silicon channel, gate metal or fixed charge, and the layer was put at the interface by hand. The potentials have no explicit long-range electrostatics. PET-MAD's energies favour large dipoles more than r²SCAN's do, so it probably exaggerates differences between layers. The slab's free faces can set its gap. The melt's height is fixed by an assumed volume for each oxide, which the added thickness mostly repeats.", "note": "This is one small glass. Its step scatters from glass to glass by 0.6 to 1.2 V, depending on the layer, so only the mean of many is a prediction. A state's shares are as the DFT code divides it among the atoms, and another division would give other shares.", "zero_of_the_shifts": "The blank only adds HfO₂ to HfO₂, which should shift nothing, yet its vacuum step lies 0.26 ± 0.05 V from that of the stack with no layer, for an unknown cause. So the zero of these shifts is unsure by about that much, and those from the blank were mostly more negative than the measured ones. This layer's mean shift is negative from the blank and positive from the stack with no layer, so the calculation doesn't show which way it moves a threshold.", "threshold_shift_of_all_cells_V": {"mean": -0.026, "standard_error": 0.066, "cells": 124, "mean_from_the_stack_with_no_layer": 0.25}, "r2SCAN": {"vacuum_step_hafnia_less_silica_eV": -1.065, "slab_gap_eV": 2.949, "highest_filled_state_shares": {"O": 0.96, "Si": 0.01, "Hf": 0.02, "In": 0.01}, "lowest_empty_state_shares": {"O": 0.54, "Si": 0.05, "Hf": 0.03, "In": 0.38}, "threshold_shift_V": -0.712, "largest_force_left_eV_per_angstrom": 0.105, "dopants": {"In": {"effective_coordination_number": 4.43, "oxygen_bond_angstrom": 2.101, "share_of_its_oxygens_on_Si": 0.62, "share_of_its_oxygens_on_Hf": 0.48}}, "Si_O_Si_bridges": 37, "oxygens_on_one_Si": 22, "O_O_bonds": 0}, "structure_from_the_learned_potentials": {"cell_angstrom": [10.5, 10.5, 30.0], "elements": "O O Si O Si Si Si O O O O Si O O O O O O O Si O Si O Si O Si Si O O Si O Si O O O O O Si O O Si O Si Si O O Si O O O O Si Si O O O Si O Si O O O O O O O O Si O Si Si O O O O O Hf O O Hf Hf Hf O O Hf O O O O O Hf O O Hf Hf Hf Hf O O O O O Hf O Hf O O O Hf O O O O O O O Hf Hf Hf Hf Hf O Hf Hf O O O O O O Hf O O Hf O O O Hf O O Hf O O O O In In O O In O In In O O O O O In O In O O In", "tags": "10101110010010010110101010010010010000111011101000000100111001110110001011212111111121122221121212111121122121122222111111212111111121111221111111111111111111111111", "positions_angstrom": [[3.461, 1.325, 10.345], [4.858, 1.587, 7.95], [5.085, 6.979, 9.81], [4.294, 5.002, 7.029], [2.342, 9.382, 16.211], [2.858, 0.584, 11.693], [3.556, 4.83, 18.412], [9.667, 4.363, 6.433], [8.791, 8.791, 8.576], [0.056, 9.014, 13.2], [9.619, 6.216, 8.096], [8.195, 3.984, 7.054], [4.673, 6.071, 11.061], [8.882, 0.385, 5.482], [7.023, 5.058, 6.698], [10.447, 3.662, 10.409], [2.601, 3.229, 6.217], [3.928, 3.432, 17.743], [8.016, 2.534, 10.924], [2.325, 1.642, 6.318], [10.321, 4.432, 16.02], [7.65, 1.052, 6.328], [4.79, 5.797, 18.166], [9.894, 7.629, 8.833], [5.845, 8.296, 10.367], [5.708, 5.776, 7.285], [1.197, 8.036, 6.557], [9.941, 6.474, 12.754], [0.794, 8.129, 8.154], [0.125, 5.529, 7.002], [2.447, 9.558, 11.466], [8.999, 10.402, 8.582], [2.305, 1.253, 7.921], [7.798, 5.053, 17.726], [0.942, 1.291, 5.575], [7.701, 0.554, 7.88], [5.988, 5.991, 8.873], [3.509, 1.893, 8.828], [5.897, 8.741, 13.087], [7.934, 7.781, 11.829], [3.713, 5.726, 12.319], [0.524, 9.231, 5.704], [6.635, 8.828, 11.686], [4.272, 0.628, 14.52], [8.961, 0.484, 17.748], [8.339, 3.732, 8.65], [10.27, 3.738, 14.497], [3.242, 3.494, 8.837], [4.696, 9.592, 7.394], [5.389, 7.23, 6.624], [7.774, 2.646, 6.275], [4.857, 0.524, 6.692], [4.173, 8.086, 7.301], [8.382, 5.255, 10.824], [3.883, 7.493, 8.795], [3.593, 0.827, 5.709], [8.847, 3.776, 10.212], [0.944, 4.237, 13.582], [9.0, 6.587, 11.472], [1.544, 5.079, 7.662], [6.196, 0.616, 5.794], [0.894, 10.073, 15.771], [1.535, 1.48, 12.174], [10.094, 7.349, 10.42], [0.556, 6.672, 5.936], [9.255, 0.395, 10.112], [2.23, 6.212, 11.856], [10.387, 0.167, 6.062], [2.803, 8.039, 6.441], [2.924, 4.26, 7.432], [8.292, 0.97, 11.315], [10.269, 0.291, 7.672], [5.009, 2.793, 21.267], [8.447, 1.03, 21.745], [6.074, 4.55, 22.695], [8.151, 2.511, 16.131], [1.799, 6.296, 23.671], [5.012, 6.275, 21.28], [2.089, 5.652, 18.165], [1.427, 6.27, 20.104], [6.513, 6.666, 18.157], [3.567, 1.489, 17.718], [1.56, 2.225, 17.925], [8.442, 8.086, 21.7], [9.484, 1.048, 23.449], [7.63, 2.825, 20.111], [3.509, 9.798, 15.131], [6.072, 1.05, 22.702], [8.27, 2.798, 23.796], [3.129, 8.048, 23.633], [6.962, 6.302, 22.076], [2.938, 7.966, 19.91], [3.138, 4.53, 19.968], [1.799, 9.794, 23.675], [4.06, 8.05, 21.715], [6.963, 2.799, 22.077], [1.334, 2.611, 19.924], [8.268, 6.292, 23.792], [7.578, 6.35, 20.006], [0.543, 8.052, 20.698], [8.583, 9.705, 15.169], [7.526, 6.497, 14.877], [9.486, 4.548, 23.436], [2.286, 7.795, 16.259], [7.689, 4.501, 15.658], [3.125, 1.046, 23.622], [0.048, 2.79, 22.733], [5.803, 8.23, 19.252], [6.963, 9.8, 22.08], [8.484, 4.637, 21.671], [2.544, 6.241, 21.835], [8.268, 9.794, 23.802], [0.047, 6.296, 22.736], [0.046, 9.794, 22.744], [6.072, 8.05, 22.703], [0.759, 4.543, 24.509], [4.093, 4.531, 21.836], [4.032, 1.059, 21.772], [6.503, 9.584, 18.126], [8.903, 4.619, 19.615], [9.715, 9.204, 16.796], [7.73, 9.936, 19.93], [9.484, 8.048, 23.445], [9.208, 8.023, 19.781], [3.127, 4.55, 23.621], [5.888, 4.131, 15.208], [3.032, 1.104, 19.787], [2.522, 9.851, 21.755], [8.768, 3.991, 13.996], [9.809, 2.912, 18.883], [1.25, 6.071, 16.364], [5.009, 9.827, 21.264], [0.759, 1.048, 24.518], [8.848, 1.206, 19.71], [0.184, 9.095, 18.57], [10.167, 7.399, 15.937], [0.489, 4.444, 20.429], [1.798, 2.795, 23.669], [0.758, 8.042, 24.516], [5.952, 8.101, 16.668], [1.8, 9.625, 19.745], [10.039, 6.306, 19.092], [0.329, 0.881, 20.222], [2.481, 2.735, 21.773], [2.597, 5.017, 15.608], [5.683, 7.485, 14.683], [1.48, 3.652, 11.76], [0.063, 2.118, 14.867], [5.344, 0.646, 17.964], [9.055, 7.763, 14.17], [4.331, 6.228, 13.722], [0.344, 0.457, 13.67], [3.958, 3.9, 14.699], [7.066, 10.383, 11.366], [3.496, 4.084, 12.516], [5.835, 0.573, 14.758], [3.626, 1.853, 15.439], [8.891, 0.984, 12.844], [7.752, 1.093, 14.706], [2.648, 10.038, 17.691], [1.249, 7.953, 11.966], [3.91, 0.783, 12.935], [8.23, 8.224, 17.929], [10.152, 2.222, 16.938]]}, "structure_after_r2SCAN": {"cell_angstrom": [10.5, 10.5, 30.0], "elements": "O O Si O Si Si Si O O O O Si O O O O O O O Si O Si O Si O Si Si O O Si O Si O O O O O Si O O Si O Si Si O O Si O O O O Si Si O O O Si O Si O O O O O O O O Si O Si Si O O O O O Hf O O Hf Hf Hf O O Hf O O O O O Hf O O Hf Hf Hf Hf O O O O O Hf O Hf O O O Hf O O O O O O O Hf Hf Hf Hf Hf O Hf Hf O O O O O O Hf O O Hf O O O Hf O O Hf O O O O In In O O In O In In O O O O O In O In O O In", "tags": "10101110010010010110101010010010010000111011101000000100111001110110001011212111111121122221121212111121122121122222111111212111111121111221111111111111111111111111", "positions_angstrom": [[3.429, 1.323, 10.328], [4.858, 1.587, 7.95], [5.047, 6.946, 9.803], [4.294, 5.002, 7.029], [2.103, 9.539, 16.028], [2.806, 0.602, 11.671], [3.205, 5.045, 18.108], [9.667, 4.363, 6.433], [8.791, 8.791, 8.576], [-0.149, 9.143, 13.016], [9.619, 6.216, 8.096], [8.195, 3.984, 7.054], [4.583, 6.038, 11.031], [8.882, 0.385, 5.482], [7.023, 5.058, 6.698], [10.409, 3.616, 10.31], [2.601, 3.229, 6.217], [3.534, 3.72, 17.255], [7.917, 2.586, 10.845], [2.325, 1.642, 6.318], [9.902, 4.657, 15.703], [7.65, 1.052, 6.328], [4.445, 6.019, 17.91], [9.894, 7.629, 8.833], [5.762, 8.292, 10.321], [5.708, 5.776, 7.285], [1.197, 8.036, 6.557], [9.779, 6.566, 12.809], [0.794, 8.129, 8.154], [0.125, 5.529, 7.002], [2.424, 9.564, 11.505], [8.999, 10.402, 8.582], [2.305, 1.253, 7.921], [7.463, 5.307, 17.511], [0.942, 1.291, 5.575], [7.701, 0.554, 7.88], [5.988, 5.991, 8.873], [3.509, 1.893, 8.828], [5.933, 8.938, 13.0], [7.874, 7.848, 11.702], [3.531, 5.812, 12.249], [0.524, 9.231, 5.704], [6.588, 8.91, 11.556], [4.119, 0.723, 14.455], [8.681, 0.726, 17.528], [8.339, 3.732, 8.65], [9.874, 3.844, 14.227], [3.242, 3.494, 8.837], [4.696, 9.592, 7.394], [5.389, 7.23, 6.624], [7.774, 2.646, 6.275], [4.857, 0.524, 6.692], [4.173, 8.086, 7.301], [8.374, 5.276, 10.806], [3.883, 7.493, 8.795], [3.593, 0.827, 5.709], [8.818, 3.799, 10.193], [0.533, 4.231, 13.265], [8.952, 6.621, 11.452], [1.544, 5.079, 7.662], [6.196, 0.616, 5.794], [0.684, 10.256, 15.56], [1.479, 1.501, 12.114], [10.076, 7.346, 10.417], [0.556, 6.672, 5.936], [9.258, 0.446, 10.087], [2.077, 6.259, 11.665], [10.387, 0.167, 6.062], [2.803, 8.039, 6.441], [2.924, 4.26, 7.432], [8.196, 1.028, 11.195], [10.269, 0.291, 7.672], [4.668, 3.04, 21.0], [8.079, 1.285, 21.486], [5.718, 4.804, 22.427], [7.814, 2.758, 16.042], [1.443, 6.55, 23.404], [4.664, 6.52, 20.996], [1.742, 5.854, 17.901], [1.086, 6.557, 19.835], [6.159, 6.916, 17.931], [3.245, 1.716, 17.549], [1.24, 2.481, 17.722], [8.081, 8.352, 21.436], [9.128, 1.301, 23.182], [7.279, 3.091, 19.853], [3.332, 9.864, 14.972], [5.716, 1.303, 22.434], [7.914, 3.051, 23.528], [2.772, 8.302, 23.365], [6.606, 6.556, 21.809], [2.584, 8.217, 19.641], [2.84, 4.652, 19.651], [1.443, 10.047, 23.407], [3.716, 8.299, 21.45], [6.606, 3.052, 21.809], [0.988, 2.897, 19.719], [7.912, 6.546, 23.524], [7.249, 6.618, 19.756], [0.193, 8.302, 20.475], [8.358, 9.956, 14.954], [7.237, 6.692, 14.71], [9.13, 4.802, 23.169], [1.962, 7.963, 16.097], [7.374, 4.712, 15.458], [2.768, 1.299, 23.355], [-0.309, 3.044, 22.465], [5.479, 8.482, 19.032], [6.606, 10.053, 21.812], [8.124, 4.899, 21.41], [2.204, 6.47, 21.557], [7.912, 10.047, 23.535], [-0.31, 6.549, 22.468], [-0.31, 10.047, 22.477], [5.716, 8.303, 22.436], [0.403, 4.797, 24.242], [3.743, 4.778, 21.567], [3.696, 1.311, 21.53], [6.156, 9.844, 17.898], [8.557, 4.891, 19.361], [9.42, 9.448, 16.587], [7.375, 10.212, 19.675], [9.128, 8.302, 23.177], [8.87, 8.278, 19.533], [2.77, 4.803, 23.354], [5.563, 4.344, 15.043], [2.682, 1.37, 19.565], [2.184, 10.093, 21.502], [8.337, 3.994, 13.763], [9.488, 3.19, 18.681], [0.847, 6.274, 16.125], [4.658, 10.081, 21.004], [0.403, 1.302, 24.251], [8.506, 1.471, 19.47], [-0.119, 9.355, 18.353], [9.827, 7.638, 15.756], [0.165, 4.735, 20.199], [1.442, 3.048, 23.402], [0.402, 8.296, 24.249], [5.628, 8.346, 16.475], [1.464, 9.894, 19.519], [9.709, 6.572, 18.817], [-0.021, 1.15, 20.003], [2.147, 3.002, 21.526], [2.128, 5.252, 15.239], [5.388, 7.698, 14.526], [1.456, 3.644, 11.623], [-0.323, 2.247, 14.704], [5.028, 0.946, 17.87], [8.735, 8.008, 13.981], [4.009, 6.522, 13.604], [0.16, 0.575, 13.542], [3.614, 4.008, 14.776], [6.982, 10.438, 11.127], [3.325, 4.185, 12.53], [5.662, 0.71, 14.822], [3.338, 1.909, 15.315], [8.712, 1.051, 12.734], [7.552, 1.374, 14.539], [2.393, 10.258, 17.482], [1.15, 8.006, 11.986], [3.887, 0.879, 12.862], [7.904, 8.505, 17.692], [9.835, 2.473, 16.754]]}, "run_times": ["melt and quench of 2 cells with the learned potential PET-MAD, 64 runs (164 atoms): 2,241 to 4,167 s each on 4 vCPUs (AMD EPYC, Intel Xeon).", "r²SCAN relaxation, 127 runs (164 atoms): 98 to 1,196 s each on 16 vCPUs (AMD EPYC, Intel Xeon).", "HSE06 single point, 4 runs (164 atoms): 420 to 508 s each on 16 vCPUs (AMD EPYC)."]}